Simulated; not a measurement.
{"formula": "Cs4Ge(P2Se6)2", "space_group": "Pca2_1", "property": "relaxed structure and ground state", "method": {"name": "r²SCAN-L", "program": "VASP 6.6.1", "in_general": "The crystal is relaxed with density functional theory in VASP, a plane-wave PAW code, using r²SCAN-L, a meta-GGA functional that takes the density's Laplacian in place of the orbitals' kinetic energy, with spin. DFT starts from a learned potential's guess (PET-MAD or PET-OMat) where that lies near the starting structure, and from the starting structure too where the guess goes far. A few collinear magnetic orders are tried wherever a moment survives, and the relaxation keeps the starting symmetry unless such an order lowers it. All this is at 0 K, for perfectly ordered crystals, without zero-point energy, spin–orbit coupling, a Hubbard U or long-range dispersion forces. VASP gives the energies, forces and stresses, and our own optimiser moves the atoms and the cell, with the stress corrected for the finite cutoff. With moments it converges badly in VASP at these settings. In our tests on 16 small magnets a tenth of its runs failed, and only four crystals had a result after four or more hours on 16 CPUs. Four elements that it doesn't take here converged in it to energies that seem too low by over 0.1 eV per atom, and a compound could do the same.", "caveats": ["In our tests this functional took one or more elements, which it isn't run on, to energies that seem too low by over 0.1 eV per atom. A compound could do the same."]}, "structure": {"cell": {"a": 14.639, "b": 7.702, "c": 24.968}, "sites": [["Cs", "4a", 0.037, 0.2278, 0], ["Cs", "4a", 0.1247, 0.2789, 0.3936], ["Cs", "4a", 0.1726, 0.6914, 0.124], ["Cs", "4a", 0.1776, 0.7128, 0.767], ["Ge", "4a", 0.0773, 0.1688, 0.692], ["P", "4a", 0.0465, 0.7304, 0.3031], ["P", "4a", 0.0971, 0.2213, 0.8369], ["P", "4a", 0.1056, 0.3381, 0.5578], ["P", "4a", 0.2051, 0.1182, 0.5773], ["Se", "4a", 0.0141, 0.7527, 0.0168], ["Se", "4a", 0.0534, 0.9445, 0.2374], ["Se", "4a", 0.0582, 0.4841, 0.2627], ["Se", "4a", 0.0668, 0.4368, 0.6434], ["Se", "4a", 0.1064, 0.9438, 0.6289], ["Se", "4a", 0.1016, 0.9761, 0.8768], ["Se", "4a", 0.1327, 0.4481, 0.8822], ["Se", "4a", 0.1406, 0.7888, 0.3656], ["Se", "4a", 0.1864, 0.2047, 0.1286], ["Se", "4a", 0.1822, 0.54, 0.5199], ["Se", "4a", 0.1898, 0.2186, 0.7595], ["Se", "4a", 0.2364, 0.9897, 0.5042]], "relaxed_in": "r²SCAN-L", "starting_structure": "a measured one from the Crystallography Open Database", "before_relaxation": {"space_group": "Pca2_1", "cell": {"a": 14.327, "b": 7.62, "c": 24.63}, "sites": [["Cs", "4a", 0.0363, 0.2344, 0], ["Cs", "4a", 0.1244, 0.2697, 0.3919], ["Cs", "4a", 0.1746, 0.6824, 0.1248], ["Cs", "4a", 0.1786, 0.7171, 0.7658], ["Ge", "4a", 0.0769, 0.171, 0.6918], ["P", "4a", 0.0463, 0.7279, 0.3031], ["P", "4a", 0.0986, 0.227, 0.8364], ["P", "4a", 0.107, 0.3333, 0.557], ["P", "4a", 0.2048, 0.1121, 0.5775], ["Se", "4a", 0.016, 0.7567, 0.0166], ["Se", "4a", 0.0549, 0.942, 0.2383], ["Se", "4a", 0.0585, 0.4813, 0.2611], ["Se", "4a", 0.0685, 0.4373, 0.6419], ["Se", "4a", 0.1035, 0.9426, 0.6289], ["Se", "4a", 0.1048, 0.9812, 0.8769], ["Se", "4a", 0.1333, 0.4567, 0.8819], ["Se", "4a", 0.1405, 0.7816, 0.3674], ["Se", "4a", 0.1859, 0.1972, 0.1306], ["Se", "4a", 0.1874, 0.5293, 0.5173], ["Se", "4a", 0.1914, 0.2223, 0.7592], ["Se", "4a", 0.2369, 0.982, 0.5041]]}}, "values": {"volume_Å3_per_atom": 33.52, "density_g_per_cm3": 3.95, "formation_energy_eV_per_atom": -0.65, "band_gap_eV": 1.48, "least_direct_gap_eV": 1.48, "magnetic_order": "none"}, "measured": ["The calculation began from the structure of COD 4119043 (Morris et al., Journal of the American Chemical Society, 2012, doi:10.1021/ja309386e)."], "notes_on_the_results": {"notes": ["Relaxed Cs₄Ge(P₂Se₆)₂: space group Pca2_1, 84 atoms in the primitive cell, 33.52 Å³ per atom, 3.95 g/cm³", "Neighbours: Cs1 and Cs2 have 10 Se at 3.67 to 4.34 Å [2 more Se at 4.65 to 4.79 Å]. Cs3 has 10 Se at 3.56 to 4.32 Å, 1 Ge at 4.17 Å and 1 Cs at 4.19 Å [1 more Se at 4.96 Å]. Cs4 has 11 Se at 3.59 to 4.39 Å, 1 Cs at 4.19 Å and 1 Ge at 4.24 Å. Ge has 4 Se (1 at 2.38, 2 at 2.39 and 1 at 2.40 Å) [GeSe₄ tetrahedron, angles 101 to 120°]. P1, P2, P3 and P4 have 3 Se at 2.13 to 2.36 Å and 1 P at 2.29 to 2.30 Å. Se1, Se8 and Se12 have 1 P at 2.13 to 2.15 Å and 4 Cs at 3.57 to 4.34 Å. Se2 has 1 P at 2.33 Å, 1 Ge at 2.39 Å (P–Se–Ge 92°) and 3 Cs (1 at 3.86, 1 at 4.35 and 1 at 4.39 Å). Se3 has 1 P at 2.16 Å and 4 Cs at 3.76 to 4.25 Å. Se4, Se5 and Se11 have 1 P at 2.34 to 2.36 Å, 1 Ge at 2.38 to 2.40 Å (P–Se–Ge 93 to 101°) and 3 Cs at 3.67 to 4.33 Å. Se6, Se9 and Se10 have 1 P at 2.14 to 2.15 Å and 3 Cs at 3.56 to 3.96 Å. Se7 has 1 P at 2.15 Å and 4 Cs (3 at 3.59 to 3.79 and 1 at 4.32 Å). The shortest Cs–P distance is 3.92 Å.", "Formation energy: −0.650 eV per atom, from bcc Cs (space group Im-3m), Ge (space group Fd-3m), black P (space group Cmce; measured enthalpies usually start from red P or else from white P, which lies higher) and trigonal Se (space group P3_121).", "Magnetism: no moments survive from a start with parallel spins.", "Band gap (r²SCAN-L): 1.48 eV, direct, at Γ."]}, "run_times": {"this_calculation": ["The learned potential PET-MAD, first guess at the structure, which DFT may not use (84 atoms): 18 s on 4 vCPUs (Intel Xeon).", "VASP, r²SCAN-L single point, 2 runs (84 atoms): 1.7 h (8 k-points) and 2.0 h (4 k-points, spin-polarised, light settings) on 16 vCPUs (AMD EPYC).", "The learned potential PET-OMat, finite-difference Hessian to precondition DFT's relaxation (84 atoms): 22 s on 4 vCPUs (Intel Xeon).", "VASP, r²SCAN-L relaxation (84 atoms, 4 k-points, 5 steps): 2.3 h on 32 vCPUs (AMD EPYC).", "VASP, r²SCAN-L single point with band energies (84 atoms, 6 k-points, bands at 63 k-points): 2.9 h on 32 vCPUs (AMD EPYC).", "Together these used 226 vCPU-hours."]}}